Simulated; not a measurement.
{"formula": "KAu2AsS4", "space_group": "I222", "property": "refractive index and optical absorption", "method": {"name": "r²SCAN+rVV10 by independent particles, moved to HSE06's gap, without excitons, local fields, phonons or spin–orbit coupling", "program": "dft", "known_error": "In our tests on 54 crystals with direct gaps over 1.2 eV, it missed the refractive index measured below the gap by 3% on average, while Abbe numbers were about a quarter too high, and absorption near the edge was often only half the measured."}, "notes": ["Local fields, which are strong in a molecule or a molecular ion, would lower the index most along its bonds, and can halve the birefringence. If p, d or f levels of Au form a band edge, spin–orbit coupling mixes them, which can brighten a weak or forbidden transition, though not one that parity forbids, and can shrink the spread between polarisations.", "The onsets share the error of HSE06's gap. In our tests on 150 semiconductors to which it gave 1 to 4 eV, HSE06 missed the measured gap by 0.3 eV on average, and was up to about 1 eV too narrow in ionic ones.", "Coordinates of k are in the reciprocal axes of the conventional cell."], "caution": "Some of these results are doubtful; see the notes after them.", "structure": {"cell": {"a": 6.229, "b": 7.889, "c": 8.194}, "sites": [["K", "2a", 0, 0, 0], ["Au", "4j", 0, 0.5, 0.1799], ["As", "2c", 0, 0, 0.5], ["S", "8k", 0.1949, 0.1664, 0.3418]], "relaxed_in": "r²SCAN+rVV10", "starting_structure": "a calculated one from the Alexandria database"}, "values": {"refractive_index_at_long_wavelengths": 2.48, "electronic_permittivity": 6.17, "refractive_index_at_589_nm": 2.75, "refractive_index_at_589_nm_by_polarisation": {"along a": 2.84, "along b": 2.8, "along c": 2.59}, "birefringence_at_long_wavelengths": 0.232, "birefringence_at_589_nm": 0.246, "abbe_number": null, "onset_of_direct_absorption_at_1_per_μm_eV": 2.36, "onset_above_band_gap_eV": 0.68, "onset_of_direct_absorption_at_10_per_μm_eV": 2.81, "direct_absorption_at_589_nm_per_μm": 0.48, "efficiency_of_an_ideal_solar_cell_0.5_μm_thick_by_direct_absorption_percent": 15.2}, "ground_state": {"method": "r²SCAN+rVV10", "program": "dft", "energy_above_hull_meV_per_atom": 50, "magnetic_order": "none"}, "notes_on_the_results": {"notes": ["Every transition is moved up by 0.62 eV, which makes the least direct gap 1.68 eV, as in HSE06. That is also its band gap.", "The transition across r²SCAN+rVV10's least direct gap, at the zone-boundary point k = (0, 0, 1), is forbidden or nearly so: its Kane energy 2|p|²/m is under 0.01 eV. The first transition at that point whose mean Kane energy is 1 eV or more lies 1.24 eV higher.", "Direct absorption that is under 1 per μm, but can still matter in a thick piece, begins at the least direct gap of 1.68 eV.", "Some polarisation reaches 1 per μm at 2.12 eV, and at 2.50 eV all of them do, a spread of 0.38 eV. By axis, it is first reached at 2.50 eV along a, 2.12 eV along b and 2.34 eV along c.", "Up to 9 eV, the mean ε₂, smoothed by 0.1 eV, has peaks of 9.4 at 5.6 eV, 6.5 at 6.7 eV and 6.5 at 7.6 eV.", "Light of 589 nm lies above the direct gap, so the index there is the real part of a complex one, which we haven't tested and which can change fast with the wavelength. The mean index rises by 0.2409 from 656 to 486 nm, for an Abbe number of 7.3, which doesn't count, since the crystal absorbs at or near those wavelengths.", "Sunlight (AM1.5G) offers 23.0 mA/cm² above the band gap of 1.68 eV, of which a film 500 nm thick on a mirror, with no reflection at its front, absorbs 12.1. With only the radiative loss of a perfect absorber with that gap, a film's efficiency would be 15.2%.", "The remaining notes are on the crystal's structure and ground state.", "At its size, the gap in r²SCAN+rVV10 is typically 20 to 40% too narrow, by our tests, and can be under half the real one."]}, "run_times": {"this_property": ["HSE06 single point with band energies (8 atoms, 5×5×5 k-mesh, bands at 5 k-points): 71 s on 16 vCPUs (Intel Xeon).", "r²SCAN+rVV10 single point with independent-particle optics (8 atoms, 96 k-points, 48-point k-mesh for the optics, 81 bands, k·p interpolation between the k-points): 38 s on 4 vCPUs (Intel Xeon).", "r²SCAN+rVV10 single point with independent-particle optics (8 atoms, 96 k-points, 1 k-point for the optics, 13 empty bands): 23 s on 4 vCPUs (Intel Xeon).", "Together these used 23 vCPU-minutes."]}}